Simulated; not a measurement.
{"fragment": "Al(CH3)2Cl", "formula": "AlC2H6Cl", "covered_by": "PF3*, 3 in the cell, or 3.0 a nm²", "face": "RhAl(110)", "about": "Part of a network of reactions for the thermal atomic layer deposition of RhAl on itself. The slab was cut from the crystal at rev-vdW-DF2's lattice (a = 2.990 Å), and is 6.4 Å thick, with its lowest 50% of atoms held and Al and Rh outermost. In rev-vdW-DF2 it had the lowest surface energy of 8 endings of 5 low-index faces that aren't polar, each in its smallest cell, at chemical potentials midway between those of the film's equilibria with its two neighbouring solids. In rev-vdW-DF2's tests of this slab with Cl, CO and an adatom, a finer k-mesh than the energies' moved an energy of adsorption by up to 0.04 eV (2.3%), a wider cell (where the site was the same) by 0.009 eV (0.5%), and more held layers by 0.06 eV (3.7%), where the percentages are of those energies' mean size.", "method": "Plane-wave PAW DFT in our DFT code. rev-vdW-DF2 made the structures and vibrations, from starts that learned potentials proposed, and r²SCAN+rVV10, optB88-vdW and RPBE are single points on those structures. optB88-vdW is close kin to rev-vdW-DF2, so their agreement shows little. RPBE has no dispersion, so it binds large fragments too weakly, to the slab and to each other. A star marks what is adsorbed. Energies are electronic, with no zero-point energy unless they say so. PET-MAD ran with D3 dispersion. The slab is Al32Rh32, with its lowest 32 atoms held, in a cell of 1.01 nm² by 25 Å, with a dipole correction. Its k-mesh is 2×2 shifted for structures and 3×3 for energies, which are extrapolated from a Gaussian smearing of 0.2 eV. Each energy had a search for lower electronic states. rev-vdW-DF2's also tested for a magnet, and the other methods have spin only where it found one. In a bond or a structure the slab's atoms are marked (s) and the layer's (l), and z is from the slab's highest atom under the layer alone. Atoms count as bonded within 1.22 times the sum of their covalent radii plus 0.1 Å, and hollows of different stacking aren't told apart. Wavenumbers are with the slab held still, so by the reduced mass the stretch of a bond to one of its atoms is too low, by up to about half where that atom is much the lighter. The layer is held still too, so the stretch of a heavy atom's bond to one of its light atoms can be several times too low. The layer's copies are spectators, and whatever the equation names is added to them. Every structure has that same count, which stay whole on the slab but are arranged anew, and its energy is taken against the layer alone, as its own search arranged it, which needn't be the lowest way. What is added can squeeze the spectators into the rest of a small cell, which can cost more than on a wide face at this coverage. Only a metal atom that is added, bare or in a complex, may bond to spectators, and not if one of its ligands is their like. Any other bond to one counts as another species, and so as another step. Whether such a layer would form, or last at a process's temperature, isn't tested here.", "the_layer_alone_in_rev-vdW-DF2": {"copies_by_their_bonds": {"P to 1 Rh": 3}}, "known_errors": ["Against 9 binding energies of H, O and small molecules on Ru, Rh and Ir, derived from measurements, the mean absolute error was 0.33 eV (29% of the mean size) in rev-vdW-DF2, 0.49 (43%) in r²SCAN+rVV10, 0.33 (29%) in optB88-vdW and 0.29 (25%) in RPBE. In rev-vdW-DF2, all of them were too strong. RPBE's error is mostly that of NH₃ and two alkanes, which it binds too weakly or not at all. In rev-vdW-DF2, 7 differences between them of over 0.2 eV (0.61 on average) were 25% off, and 100% had the right sign. So rev-vdW-DF2 missed our pass mark (0.2 eV and 25%, with differences under 50% off and 85% right in sign). Trends between faces are barely tested. No measured case had a halogen, a precursor or a large ligand, or was on Mo or a compound.", "In all 26 whole reactions that were checked against tabulated enthalpies (of metal halides, carbonyls and RuO₄), all four methods put the way from the gaseous precursor to the film too far uphill, by a mean 1.6 to 1.9 eV a molecule (47% to 57% of the mean size). Their spread doesn't show this error, and how it's shared among the steps is unknown.", "That check is of clean faces. Among spectators only two values were checked, water's binding among O on Ru and CO's barrier to burning among O on Rh (with 0.44 of a layer, against the measured 0.5), and the mean absolute error was 0.18 eV (20% of the mean size) in rev-vdW-DF2, 0.33 (37%) in r²SCAN+rVV10, 0.18 (21%) in optB88-vdW and 0.27 (30%) in RPBE. These are too few for a pass.", "A lower arrangement may exist. A fragment that is no step's reactant has seldom had such a start.", "Of 161 random states and tops on covered faces, a search twice as long from another seed found one lower by over 0.1 eV for 29 (18%), by 1.12 eV at most, and only a higher one for 25. It found one for 1 of the 2 that had none.", "In 14 random cases with no spin in the narrower cells, VASP's r²SCAN+rVV10 gave the saddles' heights over their two ends within 0.008 eV of this program's on average (1.0% of their mean size), and 0.04 eV at worst."], "search": "The learned potential PET-MAD relaxed 56 starts, and then 32 changes to the lowest. The starts brought the free molecule down onto the layer or into a hole in it, or took its poses from the clean face, so a lower form may lie behind a barrier. Some were set aside, as it broke up (1 start). Another learned potential relaxed the lowest again. DFT relaxed 6 of the proposed structures.", "reaction": "Al(CH3)2Cl(g) → Al(CH3)2Cl*", "its_energy_eV": {"covered": {"rev-vdW-DF2": -1.4, "r²SCAN+rVV10": -1.72, "optB88-vdW": -1.4, "RPBE": 0.24, "range": "1.96 eV, 165% of their mean size (0.32 eV without RPBE)", "signs": "differ, but only by RPBE's"}, "clean": {"rev-vdW-DF2": -1.62, "r²SCAN+rVV10": -1.86, "optB88-vdW": -1.57, "RPBE": -0.56}}, "rise_from_the_clean_face_eV": {"rev-vdW-DF2": 0.22, "r²SCAN+rVV10": 0.14, "optB88-vdW": 0.17, "RPBE": 0.8, "range": "0.66 eV, 198% of their mean size (0.08 eV without RPBE)", "signs": "agree"}, "entrance": "PET-MAD pressed the molecule through the layer onto the slab and lifted it off in several ways, and DFT relaxed only the highest point of the lowest one or two, with the height of its centre held and springs that keep its bonds from stretching far, which can raise it. A point whose layer then moved by over 0.8 Å is passed over, so the easiest way in may be lower. It lay 4.8 Å from the slab, and at -0.26 eV against the free molecule in rev-vdW-DF2. So no clear barrier over the gas was seen, but the potential may hide one further in. The layer moved by up to 0.5 Å in that relaxation, so a point further in may lie higher.", "in_rev-vdW-DF2": {"bonded": "Al to 2 Al and 2 Rh; C to 1 Rh; Cl to 1 Al", "bonded_on_the_clean_face": "Al to 2 Al and 2 Rh; C to 1 Rh; Cl to 1 Al", "bonds_to_the_slab_Å": {"Al1–Rh(s)": [2.52, 2.62], "Al1–Al(s)": [2.91, 2.97], "C6–Rh(s)": [2.24], "Cl10–Al(s)": [2.55]}, "own_bonds_Å": {"Al1–C2": 1.96, "Al1–C6": 2.42, "Al1–Cl10": 2.27}, "bader_charge_e": 0.27, "bader_charges_e": {"Al1": 2.07, "C2": -0.71, "C6": -0.38, "Cl10": -0.82}, "work_function_eV": {"the_layer_alone": 5.28, "with_it": 5.14}, "wavenumbers_cm-1": "80 98 108 118 125 141 161 183 196 223 257 355 372 624 630 660 674 723 1181 1187 1389 1397 1408 1432 2909 2947 2950 3021 3053 3065", "to_the_nearest_spectators_Å": ["H7–F(l) 2.23", "Cl10–P(l) 3.40", "Al1–F(l) 3.67"], "structure_Å": "Al1 0.00 0.00 1.99; C2 -1.06 0.37 3.60; H3 -0.46 0.90 4.35; H4 -1.97 0.94 3.41; H5 -1.35 -0.60 4.03; C6 1.47 1.91 2.16; H7 0.64 2.43 2.66; H8 2.30 2.64 2.14; H9 1.85 1.11 2.81; Cl10 1.58 -1.51 2.62; Al(s) -1.60 1.35 -0.12; Al(s) 1.91 -1.14 0.12; Rh(s) -0.68 -1.03 -0.21; Rh(s) 1.04 1.39 0.02; F(l) -1.07 3.82 2.96; P(l) 4.86 -0.83 2.12; F(l) -1.89 -2.92 3.15"}, "run_times": ["a search for a fragment's layers with the learned potential PET-MAD (96 atoms): 1,509 s on 16 vCPUs (AMD EPYC).", "anneals by molecular dynamics, and relaxations with a learned potential, and not DFT (76 atoms): 101 s on one shared H100.", "relaxations with a learned potential, and not DFT, 2 runs (76 to 86 atoms): 2 s each on one shared H100.", "rev-vdW-DF2 relaxation of a slab in our DFT code, 11 runs (76 to 86 atoms): 58 to 330 s each on 16 vCPUs (AMD EPYC, Intel Xeon).", "rev-vdW-DF2 single point on a slab in our DFT code, with a search for lower electronic states, 8 runs (76 to 86 atoms): 16 to 698 s each on 16 vCPUs (AMD EPYC, Intel Xeon).", "a search for a fragment's poses with the learned potential PET-MAD (74 atoms): 613 s on 16 vCPUs (AMD EPYC).", "a search for a fragment's poses among spectators with the learned potential PET-MAD (86 atoms): 701 s on 16 vCPUs (Intel Xeon).", "r²SCAN+rVV10 single point on a slab in our DFT code, with a search for lower electronic states, 4 runs (76 to 86 atoms): 97 to 276 s each on 16 vCPUs (AMD EPYC, Intel Xeon).", "optB88-vdW single point on a slab in our DFT code, with a search for lower electronic states, 4 runs (76 to 86 atoms): 33 to 118 s each on 16 vCPUs (AMD EPYC, Intel Xeon).", "RPBE single point on a slab in our DFT code, with a search for lower electronic states, 4 runs (76 to 86 atoms): 22 to 57 s each on 16 vCPUs (AMD EPYC, Intel Xeon).", "rev-vdW-DF2 force constants of an adsorbate by finite differences in our DFT code, 2 runs (86 atoms): 392 to 420 s each on 16 vCPUs (AMD EPYC).", "rev-vdW-DF2 relaxation with a molecule's height held in our DFT code, with the learned potential PET-MAD choosing the steps, 2 runs (86 atoms): 43 to 110 s each on 16 vCPUs (AMD EPYC)."]}